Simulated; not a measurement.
{"formula": "Cd2ZnTe3", "space_group": "Cc", "property": "point defect", "of": {"defect": "Zn on Cd's site", "site": ["Cd", "4a", 0.0022, 0.2542, 0.4994]}, "method": {"name": "r²SCAN+rVV10 supercell at one k-point, searched from several starting structures in PBEsol, corrected for its size, and set against HSE06's band edges", "program": "VASP 6.6.1, with our DFT code for the band edges and the permittivity, and pydefect 0.10.1 for the correction", "known_error": "This sort of defect wasn't checked systematically, but donors' levels deeper than 0.1 eV were 0.4 eV from measured ones on average, and anion vacancies' 0.6 eV; formation energies were 0.5 eV off for Schottky and Frenkel pairs, nearly all in halides, and a like calculation of neutral oxygen vacancies was 0.8 eV off."}, "notes": ["Charges from +2 to −2 were calculated, in a supercell of 48 atoms whose images lie 11.9 Å apart. There, at one mean-value k-point, away from Γ, VASP relaxed 16 defect structures with PBEsol, and then, with r²SCAN+rVV10, the best at each charge that the defect held. A relaxation stops, often at its first step in the second functional, once it is predicted to gain under 4 meV more in the first or 8 meV in the second, and that gain is counted. One that runs out of steps may have up to 50 meV left. The size correction (after Kumagai and Oba) uses a static permittivity of 10.5 to 10.6 by axis. Of two sites it is on the one that is lowest at a charge of 0, by 0.01 eV in PBEsol. Its other charges were started only there, and on another site its levels may differ.", "An electron that might trap itself beside it wasn't sought. Only the nearest neighbours are listed, so longer bonds may be left out.", "The remaining notes are on the crystal's structure and ground state.", "The gap in r²SCAN+rVV10 is typically 20 to 30% too narrow, by our tests.", "With spin–orbit coupling a gap in r²SCAN+rVV10 is usually too narrow, so it needn't be nearer the real one than the gap without."], "values": {"host_band_gap_eV": 1.76, "stable_charges": [0], "transition_levels": [], "formation_energy_with_fermi_level_at_valence_band_top_eV": {"0": 0.06}, "formation_energy_with_fermi_level_in_mid_gap_eV": 0.06, "growth_for_these_energies": {"favours_the_defect": "most", "chemical_potentials_from_elements_at_0_K_eV": {"Zn": -0.04, "Cd": 0.0}, "in_equilibrium_with": ["solid CdTe from the Materials Project", "solid ZnTe from the Materials Project"]}}, "structure": {"cell": {"a": 7.791, "b": 13.542, "c": 7.771, "beta": 109.16}, "sites": [["Cd", "4a", 0, 0.0845, 0], ["Cd", "4a", 0.0022, 0.2542, 0.4994], ["Zn", "4a", 0.0006, 0.4203, 0.9987], ["Te", "4a", 0.1166, 0.4253, 0.3602], ["Te", "4a", 0.1208, 0.2601, 0.8823], ["Te", "4a", 0.1423, 0.0843, 0.3832]], "relaxed_in": "r²SCAN+rVV10", "starting_structure": "a calculated one from the Alexandria database"}, "ground_state": {"method": "r²SCAN+rVV10", "program": "our DFT code", "energy_above_hull_meV_per_atom": 4, "magnetic_order": "none"}, "notes_on_the_results": {"notes": ["Aligned by the mean electrostatic potential, HSE06's valence-band top lies 0.23 eV below r²SCAN+rVV10's, and its conduction-band bottom 0.20 eV above r²SCAN+rVV10's, whose gap is 1.33 eV with the supercell's settings. These values leave out spin–orbit coupling, which narrows the ground state's gap by 0.26 eV. Unless it is said below, a deep level stays put while those edges move, so its depth changes by that edge's shift.", "The defect is neutral at every Fermi level, with no level in the gap.", "At a charge of 0, it has 4 Te at 2.68 Å, where Cd had 4 Te at 2.82 Å.", "These energies put the crystal 4 meV per atom above its competing phases of other formulas, which is within the functional's error, so it is taken as level with them, which narrows the chemical potentials' range or fixes them."]}, "run_times": {"this_property": ["Our DFT code, r²SCAN single point, 2 runs (12 atoms): 16 s (3×3×3 k-mesh) and 49 s (108 k-points) on 4 vCPUs (AMD EPYC).", "Our DFT code, r²SCAN single point with band energies (12 atoms, 3×3×3 k-mesh, bands at 80 k-points): 20 s on 16 vCPUs (AMD EPYC).", "Our DFT code, r²SCAN single point with band energies, 2 runs (12 atoms): 19 s (3×3×3 k-mesh, bands at 5 k-points) and 30 s (60 k-points, bands at 4 k-points) on 4 vCPUs.", "Our DFT code, HSE06 single point (12 atoms, 36 k-points): 2.8 min on 16 vCPUs (AMD EPYC).", "Our DFT code, r²SCAN DFPT Γ-point phonons, permittivity and Born charges with their ground state (12 atoms, 4×4×4 k-mesh, 6×6×6 k-mesh for the density and further k-points of its own for the field's response): 3.5 min on 16 vCPUs (AMD EPYC).", "pydefect, finite-size charge corrections, 12 runs: 2 to 3 s each on 4 vCPUs (AMD EPYC), summing to 26 s.", "Its runs, timed or not, include those on the perfect crystal, and any on an element, but not those behind its hull of competing phases."]}}